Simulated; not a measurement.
{"formula": "MgRh2O4", "space_group": "Pnma", "property": "refractive index and optical absorption", "method": {"name": "r²SCAN by independent particles, moved to HSE06's gap, without excitons, local fields, phonons or spin–orbit coupling", "program": "dft", "known_error": "In our tests on 54 crystals with direct gaps over 1.2 eV, it missed the refractive index measured below the gap by 3% on average, while Abbe numbers were about a quarter too high, and absorption near the edge was often only half the measured."}, "notes": ["If this gap lies between the filled and the empty d levels of Rh, excitations within that shell can absorb light far below it.", "The onsets share the error of HSE06's gap. In our tests on 13 compounds of Ru, Rh or Os without moments, to which it gave under 2.3 eV, HSE06's gap was always wider than the measured one, by 0.35 eV on average.", "The remaining notes are on the crystal's structure and ground state.", "In our tests on compounds of Rh, Ir, Pd, Pt or Au with oxygen or a halogen, the gap in r²SCAN was typically 30 to 50% narrower than HSE06's, which may itself be too wide."], "structure": {"cell": {"a": 9.072, "b": 2.975, "c": 10.435}, "sites": [["Mg", "4c", 0.236, 0.25, 0.156], ["Rh", "4c", 0.0439, 0.25, 0.3782], ["Rh", "4c", 0.103, 0.25, 0.9017], ["O", "4c", 0.1027, 0.25, 0.5695], ["O", "4c", 0.3143, 0.25, 0.8213], ["O", "4c", 0.3856, 0.25, 0.5479], ["O", "4c", 0.4204, 0.25, 0.2797]], "relaxed_in": "r²SCAN", "starting_structure": "a guess, made by putting other elements into another crystal's structure, and relaxing or resizing it with learned potentials"}, "values": {"refractive_index_at_long_wavelengths": 2.6, "electronic_permittivity": 6.77, "refractive_index_at_589_nm": 2.77, "refractive_index_at_589_nm_by_polarisation": {"along a": 2.79, "along b": 2.72, "along c": 2.78}, "birefringence_at_long_wavelengths": 0.04, "birefringence_at_589_nm": 0.072, "abbe_number": 12, "onset_of_direct_absorption_at_1_per_μm_eV": 3.23, "onset_above_band_gap_eV": 0.22, "onset_of_direct_absorption_at_10_per_μm_eV": 3.42, "direct_absorption_at_589_nm_per_μm": 0, "efficiency_of_an_ideal_solar_cell_0.5_μm_thick_by_direct_absorption_percent": 2.5}, "ground_state": {"method": "r²SCAN", "program": "dft", "energy_above_hull_meV_per_atom": 59, "magnetic_order": "none"}, "notes_on_the_results": {"notes": ["Every transition is moved up by 1.53 eV, which makes the least direct gap 3.14 eV, as in HSE06. The band gap in HSE06 is 3.00 eV, and without phonons nothing is absorbed between the two.", "The transition across r²SCAN's least direct gap, at Γ, is forbidden or nearly so: its Kane energy 2|p|²/m is under 0.01 eV. The first transition at that point whose mean Kane energy is 1 eV or more lies 1.85 eV higher.", "Some polarisation reaches 1 per μm at 3.19 eV, and at 3.31 eV all of them do, a spread of 0.12 eV. By axis, it is first reached at 3.30 eV along a, 3.31 eV along b and 3.19 eV along c.", "Up to 10 eV, the mean ε₂, smoothed by 0.1 eV, has peaks of 9.6 at 5.0 eV and 10 at 7.3 eV.", "Sunlight (AM1.5G) offers 1.9 mA/cm² above the band gap of 3.00 eV, of which a film 500 nm thick on a mirror, with no reflection at its front, absorbs 1.0 by direct transitions. With only the radiative loss of a perfect absorber with that gap, a film's efficiency would be 2.5%.", "The remaining notes are on the crystal's structure and ground state.", "The crystal lies 59 meV per atom above another structure of this formula, a measured one (COD 1539065) in space group Fd-3m."]}, "run_times": {"this_property": ["HSE06 single point with band energies (28 atoms, 48 k-points, bands at 7 k-points): 1.7 min on 16 vCPUs (Intel Xeon).", "r²SCAN single point with independent-particle optics (28 atoms, 56 k-points, 28-point k-mesh for the optics, 245 bands, k·p interpolation between the k-points): 4.3 min on 4 vCPUs (Intel Xeon).", "r²SCAN single point with independent-particle optics (28 atoms, 56 k-points, 1 k-point for the optics, 77 empty bands): 63 s on 4 vCPUs (Intel Xeon).", "Together these used 49 vCPU-minutes."]}}